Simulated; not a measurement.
{"formula": "Ca4Pd3Au", "space_group": "P4/mmm", "property": "orbital make-up of the electronic states", "method": {"name": "r²SCAN, with Löwdin's projections of the states", "program": "our DFT code", "known_error": "In our tests on 61 crystals, our DFT code and VASP agreed within 0.05 eV on a centre and 1 point on a share nine times in ten, but another choice of orbitals often changes a share by 10 to 60% of itself, and typically moves a centre by 0.1 eV, or by 0.3 for an early metal's d and 0.7 for a metal's p."}, "notes": ["Our DFT code projects the states on free atoms' orbitals, made orthogonal by Löwdin's method, and our own script averages over energy, so counts and shares are approximate.", "A shell's centre is the mean energy of the middle 80% of its filled states, over all its element's atoms, and its marks are the means around their 10% and 90% points. Its count includes its share of the bonds, so a formally empty shell has one too.", "Energies are from the Fermi level, and states are counted down to −12 eV. A shell may have gaps between its marks, so its centre is a mean and needn't be a level. Weight in a distant band can pull a mark far out, and the centre too.", "Densities of states are of both spins, and are converged to about 5%, except beside narrow peaks and in dips. Those at the Fermi level are averaged over about 0.1 eV, so beside a steep edge they take in its tail.", "The empty d shell of Ca is projected on for the shares, and not for the counts.", "The d shell of Ca is wide enough to take in part of the neighbours' states, so its weight at the Fermi level can be too high.", "These states are calculated without spin–orbit coupling, which would split Au 5d."], "caution": "Some of these results are doubtful; see the notes after them.", "values": {"filled_shells": {"Pd 4d": {"electrons_per_atom": 9.7, "centre_eV": -2.7, "lower_mark_eV": -3.3, "upper_mark_eV": -2.1}, "Au 5d": {"electrons_per_atom": 9.8, "centre_eV": -4.87, "lower_mark_eV": -5.0, "upper_mark_eV": -4.5}}, "states_at_the_fermi_level_per_eV_per_atom": 0.29, "mean_states_per_eV_per_atom_in_ranges_from_the_fermi_level": {"−1.5 to 0 eV": 0.33, "−0.3 to 0 eV": 0.31, "0 to 0.3 eV": 0.33, "0 to 1.5 eV": 0.52}, "shares_at_the_fermi_level_percent": {"Ca 3d": 41, "Pd 4d": 12, "Au 5d": 1, "the rest": 46}, "states_at_the_fermi_level_per_eV_per_atom_of_its_element": {"Ca 3d": 0.24, "Pd 4d": 0.09, "Au 5d": 0.032}}, "structure": {"cell": {"a": 5, "c": 7.056}, "sites": [["Ca", "4i", 0, 0.5, 0.2446], ["Pd", "1a", 0, 0, 0], ["Pd", "1b", 0, 0, 0.5], ["Pd", "1c", 0.5, 0.5, 0], ["Au", "1d", 0.5, 0.5, 0.5]], "relaxed_in": "r²SCAN", "starting_structure": "a calculated one from the Alexandria database"}, "ground_state": {"method": "r²SCAN", "program": "our DFT code", "energy_above_hull_meV_per_atom": 20, "magnetic_order": "none"}, "notes_on_the_results": {"notes": ["Within 1.5 eV of the Fermi level the density of states, per eV and atom and averaged over about 0.1 eV, is highest (0.61) at +1.00 eV. Within 1.5 eV of the Fermi level it is lowest (0.28) at −0.35 eV.", "The rest of the states lies in shells that aren't named, such as most elements' outer s, or in no orbital, as between the atoms. At the Fermi level it is so large that the named shells are a poor description. Most metals' empty p shells aren't projected on, so their neighbours' counts and shares take in part of that weight.", "The remaining notes are on the crystal's structure and ground state.", "The crystal lies 20 meV per atom above another structure of this formula, one built by analogy with a form of Ca₄Pd₃Cu, in space group Pmm2."]}, "run_times": {"this_property": ["Our DFT code, r²SCAN single point with density of states, 2 runs (8 atoms, 245 k-points, 1,690-point k-mesh for the density of states): 13 to 15 s each on 16 vCPUs (AMD EPYC).", "Of these, the runs added for the analysis of the shells (methods run: r²SCAN) used 4.0 vCPU-minutes.", "Of these, the runs added for the analysis of the Fermi level (methods run: r²SCAN) used 3.5 vCPU-minutes.", "A calculation may also rest on runs that weren't added for it."]}}